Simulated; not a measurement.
{"formula": "Fe5Ni6Rh", "space_group": "Cmmm", "property": "relaxed structure and formation energy", "method": {"name": "r²SCAN", "program": "dft", "known_error": "On magnetic metals in our tests, it missed measured formation enthalpies by 0.08 eV per atom and volumes by 2% on average. Its competing phases and elements may have used any of our builds. Put on one zero, their energies agreed within 0.13 meV per atom in nine of ten, but about one magnetic run in fifty ended in another state."}, "notes": ["A learned potential took the relaxation's first steps, and DFT finished it. No distortion of lower symmetry was looked for, except any that an order of spins or orbitals brings, so the crystal may be unstable against one.", "The hull is built from a list of measured and predicted phases of these elements, in the same method. Most of those were relaxed by a learned potential and then loosely by DFT, which in a few left the potential's cell as it was.", "In our tests the cohesive energies of 22 transition metals missed by 0.4 eV per atom on average, and a compound carries its elements' errors in proportion.", "The states at the Fermi level are averaged over about 0.1 eV.", "A label such as Fe1 counts that element's sites, in the structure's order.", "The formation energy is relative to ferromagnetic bcc Fe, ferromagnetic fcc Ni and fcc Rh.", "Our list of phases has no other structure of this formula, so none was compared.", "r²SCAN puts the magnetic metals Cr, Fe and Co too low in energy beside many of their compounds, so one that has been made can seem unstable, most of all where that element is among its competing phases. In our tests, the formation energies of CoSb, Co₂P, Zr₂Co, HfCo₂, FeGe, FeSi and Cr₃Si lay about 0.1 to 0.2 eV per atom above measured ones, but those of Pt's alloys with Cr or Fe (CrPt₃, FePt, FePt₃ and Fe₃Pt) lay about as far below.", "The calculation leaves out spin–orbit coupling, which is strong on Rh, and can change or remove the moments, and with them the order and any gap.", "r²SCAN can give a metal moments that are too large, or that the real one lacks, and can choose the wrong order."], "values": {"formation_energy_eV_per_atom": -0.111, "energy_above_hull_meV_per_atom": 31, "cohesive_energy_eV_per_atom": 4.83, "band_gap_eV": 0.0, "states_at_fermi_level_per_eV_per_atom": 0.57, "unenhanced_sommerfeld_coefficient_mJ_per_K2_per_mol_of_atoms": 1.35, "density_g_per_cm3": 8.89, "volume_Å3_per_atom": 11.43, "magnetic_order": "ferromagnetic", "kind_of_order_is_decided_in_this_method": true, "net_moment_μB_per_formula_unit": 19.82, "dimensions_of_bonding": 3, "is_polar": false, "nearest_neighbours_Å": {"Fe–Ni": 2.49, "Fe–Rh": 2.52}, "neighbours": {"Fe1": "8 Ni (4 at 2.49 and 4 at 2.53 Å) and 4 Fe at 2.54 Å [cuboctahedron]", "Fe2": "8 Ni (2 at 2.51 and 6 at 2.52 Å) and 4 Fe (2 at 2.52 and 2 at 2.54 Å) [cuboctahedron]", "Fe3": "2 Rh at 2.52 Å, 8 Ni (4 at 2.53, 2 at 2.54 and 2 at 2.56 Å) and 2 Fe at 2.55 Å [cuboctahedron]", "Ni1": "6 Fe (2 at 2.49, 2 at 2.51 and 2 at 2.56 Å), 4 Ni at 2.53 Å and 2 Rh at 2.56 Å [cuboctahedron]", "Ni2": "7 Fe (3 at 2.52, 3 at 2.53 and 1 at 2.54 Å), 4 Ni (2 at 2.52 and 2 at 2.53 Å) and 1 Rh at 2.54 Å [cuboctahedron]", "Rh": "4 Fe at 2.52 Å and 8 Ni (4 at 2.54 and 4 at 2.56 Å) [cuboctahedron]"}, "shortest_distances_of_other_pairs_Å": {"Rh–Rh": 3.56}, "lowest_mixture_of_other_formulas": [{"formula": "FeNi3", "space_group": "Pm-3m", "share_of_atoms": 0.667, "formation_energy_eV_per_atom": -0.13, "structure_is_from": "the Materials Project"}, {"formula": "Fe3Rh", "space_group": "P4/mmm", "share_of_atoms": 0.333, "formation_energy_eV_per_atom": -0.165, "structure_is_from": "Alexandria"}], "energy_above_that_mixture_meV_per_atom": 31}, "structure": {"cell": {"a": 3.562, "b": 10.769, "c": 7.149}, "sites": [["Fe", "2a", 0, 0, 0], ["Fe", "4i", 0, 0.3325, 0], ["Fe", "4j", 0, 0.3345, 0.5], ["Ni", "4l", 0, 0.5, 0.2437], ["Ni", "8n", 0, 0.1674, 0.249], ["Rh", "2d", 0, 0, 0.5]], "relaxed_in": "r²SCAN", "before_relaxation": {"source": "a calculated one from the Alexandria database", "space_group": "Cmmm", "cell": {"a": 3.578, "b": 10.746, "c": 7.244}, "sites": [["Fe", "2a", 0, 0, 0], ["Fe", "4i", 0, 0.3327, 0], ["Fe", "4j", 0, 0.3324, 0.5], ["Ni", "4l", 0, 0.5, 0.2428], ["Ni", "8n", 0, 0.1676, 0.2469], ["Rh", "2d", 0, 0, 0.5]]}}, "notes_on_the_results": {"notes": ["The relaxed crystal is itself among the listed phases, one from Alexandria."]}, "run_times": {"relaxation_and_ground_state": ["The learned potential PET-OMat, first guess at the structure, which DFT may not use (12 atoms): 6 s on 4 vCPUs (AMD EPYC).", "r²SCAN single point, 18 runs: from 11 s (12 atoms, 80 k-points, spin-polarised) to 2.6 min (24 atoms, 384 k-points, spin-polarised) on 4 vCPUs, summing to 18 min.", "r²SCAN single point, 13 runs (spin-polarised): from 9 s (12 atoms, 324 k-points, light settings) to 68 s (24 atoms, 162 k-points, light settings) on 16 vCPUs, summing to 6.5 min.", "r²SCAN single point (24 atoms, 200 k-points, spin-polarised, light settings): 4 s on one H100 GPU.", "r²SCAN relaxation (12 atoms, 288 k-points, spin-polarised, 6 steps): 39 s on 4 vCPUs (AMD EPYC 9R45).", "r²SCAN relaxation, 2 runs (24 atoms, spin-polarised): 50 s (225 k-points, 5 steps) and 77 s (144 k-points, 6 steps) on 16 vCPUs (AMD EPYC).", "r²SCAN single point (12 atoms, 324 k-points, spin-polarised, light settings): 2.8 min on 4 vCPUs (Intel Xeon).", "r²SCAN single point (12 atoms, 324 k-points, spin-polarised, light settings): 24 s on 16 vCPUs (AMD EPYC).", "r²SCAN single point with band energies (12 atoms, 750 k-points, bands at 275 k-points, spin-polarised): 2.2 min on 4 vCPUs (Intel Xeon 6975P-C).", "Together these used 4.0 vCPU-hours and 4 s of an H100."]}}